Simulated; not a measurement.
{"formula": "C14H28CoN2O16P4", "space_group": "P-1", "property": "magnetic ordering temperature, exchange couplings and magnons", "method": {"name": "r²SCAN+rVV10 fit to collinear orders' energies, with a classical Monte Carlo", "program": "The DFT code and UppASD 6.0.2", "known_error": "On insulators in our tests, it came within a quarter of the measured ordering temperature for 8 of 17, and was mostly too high."}, "notes": ["These values belong to the calculated collinear order, which may well not be the real one, and another order would have others.", "The couplings are from the energies of collinear orders, with the relaxed crystal held. 14 runs were made, in cells of up to 130 atoms. The k-meshes have 8 to 12 points.", "The model leaves out anisotropy, which can hold a collinear order against a small gain.", "The Curie–Weiss temperature is much rougher than an ordering temperature, and can have the wrong sign where couplings compete.", "A coupling's neighbours are the number of such pairs that an atom of its first site has, on average.", "With the same couplings, quantum spins S would have mean-field and Curie–Weiss temperatures (S + 1)/S times as large as these classical ones.", "The remaining notes are on the crystal's structure and ground state.", "Without a U, the gap in r²SCAN+rVV10 of a compound with moments on an open d shell can be several times too narrow.", "r²SCAN+rVV10 can choose the wrong magnetic order, or give one to a crystal that really has none."], "caution": "Some of these results are doubtful; see the notes after them.", "structure": {"cell": {"a": 7.397, "b": 7.347, "c": 11.54, "alpha": 96.83, "beta": 94.59, "gamma": 104.99}, "sites": [["N", "2i", 0.1916, 0.204, 0.7342], ["H", "2i", 0.0656, 0.7231, 0.6275], ["H", "2i", 0.0817, 0.5301, 0.1411], ["H", "2i", 0.1409, 0.6505, 0.3478], ["H", "2i", 0.0867, 0.0882, 0.7471], ["H", "2i", 0.1814, 0.8999, 0.3611], ["H", "2i", 0.1677, 0.3227, 0.7837], ["H", "2i", 0.2561, 0.796, 0.4796], ["H", "2i", 0.2374, 0.308, 0.289], ["H", "2i", 0.2463, 0.3557, 0.0453], ["H", "2i", 0.3172, 0.184, 0.7701], ["H", "2i", 0.3664, 0.2132, 0.0178], ["H", "2i", 0.444, 0.9039, 0.7793], ["H", "2i", 0.4938, 0.243, 0.6235], ["H", "2i", 0.5202, 0.2966, 0.4153], ["Co", "1a", 0, 0, 0], ["C", "2i", 0.0402, 0.2407, 0.5431], ["C", "2i", 0.0581, 0.2689, 0.4267], ["C", "2i", 0.1441, 0.7778, 0.4085], ["C", "2i", 0.201, 0.2307, 0.611], ["C", "2i", 0.2286, 0.2874, 0.3801], ["C", "2i", 0.3726, 0.2501, 0.5667], ["C", "2i", 0.3866, 0.2791, 0.4506], ["P", "2i", 0.2239, 0.7318, 0.861], ["P", "2i", 0.2948, 0.7868, 0.1154], ["O", "2i", 0.1055, 0.8694, 0.8626], ["O", "2i", 0.1181, 0.5242, 0.8428], ["O", "2i", 0.1375, 0.8801, 0.1195], ["O", "2i", 0.2238, 0.5712, 0.1311], ["O", "2i", 0.2429, 0.2328, 0.0011], ["O", "2i", 0.3614, 0.7791, 0.9845], ["O", "2i", 0.3711, 0.764, 0.7709], ["O", "2i", 0.4726, 0.8795, 0.1959]], "relaxed_in": "r²SCAN+rVV10", "starting_structure": "a measured one from the Crystallography Open Database"}, "values": {"curie_temperature_K": null, "mean_field_temperature_K": null, "curie_weiss_temperature_K": -0.23, "model_keeps_the_order": false, "magnon_bandwidth_meV": null, "mean_spins_with_what_they_induce_μB": {"Co": 3.0}, "chief_couplings": [{"pair": "Co–Co", "distance_Å": 7.35, "neighbours": 2, "J_meV": -0.03}, {"pair": "Co–Co", "distance_Å": 7.4, "neighbours": 2, "J_meV": 0.0}, {"pair": "Co–Co", "distance_Å": 8.98, "neighbours": 2, "J_meV": 0.0}]}, "ground_state": {"method": "r²SCAN+rVV10", "program": "dft", "energy_above_hull_meV_per_atom": 74, "magnetic_order": "ferromagnetic", "kind_of_order_is_decided_in_this_method": false}, "notes_on_the_results": {"notes": ["They are fitted to E = −Σ J e·e over pairs of unit vectors, so a positive J favours parallel spins. There are 4 couplings, out to 11.5 Å, which take in those of longer bonds. Of the couplings, 1 is too small to tell from none, and taken as none. The fit misses the energies by 0.00 meV per spin, where those energies span 0.06 meV per spin. One of the orders lies 0.06 meV per spin below the calculated order.", "All of one atom's couplings add up to: Co −0.06 meV.", "Cooled in UppASD, the model ends in a spiral or canted state, 0.06 meV per spin below this order. In that state the Co–Co pairs at 7.35 Å that are parallel in this order have a mean cosine of −1.00, and the Co–Co pairs at 8.98 Å that are parallel in this order have a mean cosine of −1.00.", "In a classical Monte Carlo (UppASD) the cooled state orders at 0.05 K, against 0.23 K in mean field. Since that state isn't the collinear order that was calculated, neither of its temperatures is given as a value. In one direction its order has next to no stiffness, since its layers or chains are hardly coupled or since couplings cancel, and a lone layer or chain of such spins never quite orders. So the Monte Carlo's figure is only an estimate: the temperature at which the order spreads across the finite sample that was simulated, or across one of its layers. Whether and where the real crystal orders would depend on its anisotropy and on quantum fluctuations, which are left out.", "The remaining notes are on the crystal's structure and ground state.", "The magnetic order is undecided, since the lowest states are too close to rank with confidence. The spins lie 7.3 Å or more apart and hardly couple, so they would be paramagnetic at all but the lowest temperatures."]}, "run_times": {"this_property": ["r²SCAN+rVV10 single point, 14 runs (130 atoms, spin-polarised): from 22 s to 64 s (both of those: 12 k-points) on 16 vCPUs, summing to 9.7 min.", "UppASD, classical Heisenberg Monte Carlo temperature scan with the model's ground state (1 spin and 3 couplings per cell, supercells of some thousands of spins): 27 s on 16 vCPUs (Intel Xeon).", "Together these used 2.7 vCPU-hours."]}}